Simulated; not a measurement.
{"formula": "Ag2AlBSe4", "space_group": "I-4", "property": "point defect", "of": {"defect": "Be on B's site"}, "method": {"name": "HSE06 supercell at one k-point, with the atoms held where r²SCAN left them after a search in PBEsol, and corrected for its size", "program": "VASP 6.6.1, with our DFT code for the band gap and the permittivities, and pydefect 0.10.1 for the correction"}, "notes": ["Charges from +1 to −1 were calculated, in a supercell of 48 atoms whose images lie 10.6 Å apart. There, at one mean-value k-point, away from Γ, VASP relaxed eight defect structures with PBEsol, and then, with r²SCAN, the best at each charge that the defect held. A relaxation stops, often at its first step in the second functional, once it is predicted to gain under 4 meV more in the first or 8 meV in the second, and that gain is counted. One that runs out of steps may have up to 50 meV left. The size correction (after Kumagai and Oba) uses a static permittivity of 8.7 to 9.8 by axis.", "Only the nearest neighbours are listed, so longer bonds may be left out.", "The remaining notes are on the crystal's structure and ground state.", "r²SCAN puts Cu's and Ag's filled d levels too high, so such a compound's gap is typically 0.6 to 1.1 eV too narrow, and can close."], "caution": "Some of these results are doubtful; see the notes after them.", "structure": {"cell": {"a": 5.87, "c": 10.145}, "sites": [["Ag", "2a", 0, 0, 0], ["Ag", "2c", 0, 0.5, 0.25], ["Al", "2b", 0, 0, 0.5], ["B", "2d", 0, 0.5, 0.75], ["Se", "8g", 0.191, 0.2773, 0.635]], "relaxed_in": "r²SCAN", "starting_structure": "a calculated one from the Alexandria database"}, "values": {"host_band_gap_eV": 2.36, "stable_charges": [0, -1], "transition_levels": [{"charges": "0/-1", "above_valence_band_eV": null, "below_conduction_band_eV": null}]}, "ground_state": {"method": "r²SCAN", "program": "our DFT code", "energy_above_hull_meV_per_atom": 37, "magnetic_order": "none"}, "notes_on_the_results": {"notes": ["VASP then ran HSE06 on two of the defect's structures and on the perfect cell, with the atoms held. Those are the states that were stable in r²SCAN or might become so, and the hybrid hasn't tested any other charge. The valence-band top is the perfect cell's highest level, moved by r²SCAN's step from its k-point to the true top, and the gap of 2.4 eV is HSE06's by our DFT code.", "A carrier is widely spread in the hybrid. In so small a cell its exchange with itself and the size correction then make its level too deep, so that isn't settled. In our tests such acceptors came out 0.15 to 0.35 eV deeper than measured.", "As the Fermi level rises through the gap, the defect's charge goes from 0 to −1. (0/−1) isn't settled, and came out 0.30 eV above the valence-band top and 2.06 eV below the conduction-band bottom. No positive state was found to be stable in the gap.", "Counting from the valence-band top, the study from r²SCAN's energies, in the same gap, has (0/−1) shallow, about 0.12 eV from the valence-band top by a hydrogen-like model.", "At a charge of −1, it has 4 Se at 2.21 Å, where B had 4 Se at 2.08 Å. At a charge of 0, with one unpaired electron, it has 4 Se at 2.21 Å, where B had 4 Se at 2.08 Å.", "At a charge of 0 a carrier has a wide orbital, which in so small a cell gains up to 0.12 eV too much by exchange with itself, so it may be bound that much less."], "on_the_method": {"known_error": "Only two deep acceptors' levels were checked, which were 0.06 and 0.13 eV deeper than measured."}}, "run_times": {"this_property": ["Our DFT code, r²SCAN single point (8 atoms, 4×4×4 k-mesh): 5 s on 4 vCPUs (AMD EPYC 9R45).", "Our DFT code, HSE06 single point with band energies (8 atoms, 4×4×4 k-mesh, bands at 1 k-point): 47 s on 16 vCPUs (AMD EPYC).", "Our DFT code, r²SCAN single point with band energies (8 atoms, 5×5×5 k-mesh, bands at 4 k-points): 10 s on 4 vCPUs (AMD EPYC).", "Our DFT code, r²SCAN DFPT Γ-point phonons, permittivity and Born charges with their ground state (8 atoms, 5×5×5 k-mesh, further k-points of its own for the field's response): 48 s on 16 vCPUs (AMD EPYC).", "pydefect, finite-size charge corrections, 8 runs: 2 to 3 s each on 4 vCPUs, summing to 22 s.", "Its runs, timed or not, include those on the perfect crystal, and the semilocal search for the defect's structures."]}}